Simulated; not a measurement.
{"material": "amorphous Ni₆₂Zr₂₅Si₁₃", "nominal_atomic_percent": {"Ni": 62.0, "Si": 13.0, "Zr": 25.0}, "how_its_cells_were_made": "The learned potential PET-MAD-S 1.6 cooled 6 melts of about 100 atoms (starting temperature 1900 to 2300 K) at 21 to 25 K/ps, with its pressure corrected to DFT's, to 45% of their starting temperature, and then to 300 K in a few ps. VASP, in r²SCAN at one k-point, without spin, then relaxed each glass's atoms and volume at 0 K. So fast a quench leaves more disorder than a real glass has, and the composition may really crystallise or unmix.", "cell": "Number 2 of 6. One cell's values scatter about the glass's.", "atoms_in_the_cell": {"Ni": 62, "Si": 13, "Zr": 25}, "structure": {"method": "A learned potential's quench, relaxed in r²SCAN by VASP.", "cubic_cell_side_angstrom": 11.057, "positions_angstrom": {"Ni": [[5.3, 9.54, 6.75], [4.17, 5.07, 8.15], [10.13, 3.35, 4.49], [10.67, 10.44, 2.34], [1.39, 3.33, 5.34], [3.0, 2.48, 3.57], [4.37, 0.65, 7.64], [2.98, 6.19, 6.1], [0.77, 5.72, 9.91], [9.73, 5.83, 3.5], [7.57, 6.53, 4.18], [10.97, 1.81, 9.9], [8.96, 8.58, 8.95], [6.81, 8.37, 10.5], [6.69, 10.59, 0.56], [0.3, 10.35, 10.87], [1.02, 3.8, 0.51], [0.89, 8.24, 6.2], [6.77, 1.93, 10.64], [10.04, 9.93, 4.72], [6.54, 0.6, 6.54], [3.12, 10.99, 0.27], [8.97, 0.29, 6.69], [0.48, 9.14, 8.53], [0.11, 8.07, 3.61], [7.14, 4.21, 10.0], [10.12, 4.06, 1.97], [6.59, 4.65, 5.78], [6.94, 0.9, 4.24], [3.44, 6.95, 2.2], [7.25, 1.45, 1.99], [2.27, 1.47, 6.59], [7.56, 6.8, 6.62], [6.86, 8.34, 2.47], [6.1, 3.91, 1.19], [2.9, 4.87, 10.1], [3.15, 11.06, 2.78], [1.86, 9.74, 4.6], [0.39, 10.94, 6.66], [2.34, 7.45, 4.12], [4.42, 8.99, 3.73], [8.29, 3.25, 0.85], [2.54, 9.98, 7.11], [8.32, 10.47, 2.82], [9.59, 7.47, 5.46], [3.37, 2.76, 8.46], [4.76, 0.99, 9.97], [5.11, 3.98, 3.59], [1.59, 4.72, 7.55], [8.63, 2.01, 8.71], [7.87, 6.38, 9.32], [4.94, 7.19, 7.28], [8.39, 4.39, 7.78], [2.83, 2.35, 10.76], [4.84, 3.49, 10.27], [8.12, 2.57, 6.02], [9.76, 1.76, 2.57], [9.95, 10.93, 8.88], [2.41, 9.07, 10.18], [2.75, 5.03, 3.86], [5.77, 6.03, 2.16], [9.73, 6.77, 10.59]], "Si": [[3.47, 8.45, 5.84], [9.14, 1.03, 4.57], [2.71, 6.96, 0.07], [5.98, 10.49, 2.91], [6.76, 8.14, 8.23], [5.92, 2.55, 5.2], [1.3, 3.42, 9.3], [8.92, 5.04, 5.67], [9.0, 8.15, 3.25], [1.01, 3.66, 3.05], [9.89, 9.25, 6.94], [0.47, 7.98, 10.46], [6.33, 5.44, 7.93]], "Zr": [[7.32, 10.81, 8.91], [6.11, 2.68, 8.06], [7.74, 3.68, 3.42], [1.2, 1.32, 1.35], [0.86, 1.0, 4.34], [10.26, 6.5, 7.88], [1.87, 0.48, 9.0], [5.35, 6.12, 10.49], [4.57, 9.6, 9.17], [2.41, 7.2, 8.3], [4.75, 1.64, 1.59], [5.08, 6.56, 4.53], [4.14, 0.33, 5.11], [0.46, 6.2, 1.64], [9.1, 0.88, 0.25], [3.74, 3.73, 6.02], [1.72, 9.12, 1.87], [9.76, 4.15, 10.09], [3.42, 4.47, 1.53], [4.68, 8.93, 1.09], [7.37, 9.31, 5.28], [8.11, 6.03, 1.27], [0.62, 5.75, 5.1], [10.63, 2.58, 7.08], [9.13, 9.03, 0.58]]}}, "density": {"method": "The volume that VASP's r²SCAN gave after the learned potential's quench.", "known_error": "Against 31 measured amorphous metals it was 3% high on average, and its root-mean-square error in a change was 9%.", "g_per_cm3": 7.72}, "resistivity": {"method": "Calculated by the Kubo–Greenwood formula, in r²SCAN without spin, by our plane-wave PAW DFT code, at 500 eV on a shifted 3×3×3 mesh. The formula's delta function is broadened to a half-width of 0.1 eV at 1/e of its height. The conductivity is averaged over the axes. The structure is VASP's relaxed one, with no thermal motion, so the temperature enters only by the Fermi function. Spin–orbit coupling, localisation beyond the cell, and a real sample's impurities, voids and surfaces are left out.", "known_error": "It narrowly missed our bar on 93 measured amorphous metals with under 40% of Mn, Fe and Co. It was about 10% low on average, and the root-mean-square error of the logarithm was 26% (32% among films), against 53% for one constant. By a split made afterwards, the 71 that are based on transition metals give 21% against 28%, with 83% of clearly different pairs in the right order, where our bar is 85%. All ten that measure over 300 µΩ cm came out at 0.4 to 0.7 of that. Only one of the 93 held nitrogen, and none was a boride or phosphide of an early transition metal.", "at_300_k_microohm_cm": 177.0, "at_other_broadenings_microohm_cm": {"0.05 eV": 192.0, "0.2 eV": 166.0, "0.4 eV": 160.0}, "notes_on_the_results": {"cautions": ["Among the checked alloys that were calculated at 100 to 200 µΩ cm, one constant did as well as this method (22%), so a small difference from another such alloy may not be real."]}}, "density_of_states": {"method": "Our sums over the same levels, in r²SCAN without spin, by our plane-wave PAW DFT code, each broadened by exp(−x²/s²) with s = 0.15 eV, and counting both spins.", "known_error": "It wasn't checked against measurements. A measured Sommerfeld coefficient is larger than the bare one, by the electrons' coupling to vibrations and spins.", "at_the_fermi_level_per_ev_and_atom": 0.67}, "run_times": ["r²SCAN ground state and Kubo–Greenwood sums in our DFT code (100 atoms): 250 s on 16 vCPUs (AMD EPYC)."]}